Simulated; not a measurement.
{"formula": "Tl2EuCl8", "space_group": "P2/c", "property": "Bader charges", "method": {"name": "r²SCAN+rVV10, with Bader's analysis of the density", "program": "our DFT code", "known_error": "In our tests on over 100 crystals, our DFT code's and VASP's mean charges of an element differed by 0.01 e in the median, and by about 0.3 e at most, in perchlorates, where our DFT code's match a calculation with all the electrons."}, "notes": ["Sites are numbered by element in the order of the structure's list, and are given only where an element's atoms differ by 0.05 e or more.", "A Bader charge is not an oxidation state: in a salt it's usually smaller, and in an alloy it also counts how the atoms share the space.", "Our own script averages the atoms' charges, and gives any maximum of the density on a bond between two like atoms of a non-metal or metalloid to those atoms.", "Electrons between the atoms, as in an electride, count as an atom's unless the density has a maximum there.", "The values leave out spin–orbit coupling.", "The remaining notes are on the crystal's structure and ground state.", "r²SCAN can make the volume of a compound of divalent Eu 5% too small.", "Going by its formulas, the lowest mixture of competing phases holds more trivalent Eu than the crystal does. r²SCAN binds that ion too weakly, and so puts the crystal too low against that mixture, by up to about 30 meV per atom."], "caution": "The crystal's structure or ground state is in some doubt; see the notes after the results.", "values": {"mean_charges_e": {"Tl": 1.33, "Eu": 1.77, "Cl": -0.55}, "charges_of_unlike_sites_e": {"Cl1": -0.54, "Cl2": -0.56, "Cl3": -0.52, "Cl4": -0.6}, "mean_basin_volumes_Å3": {"Tl": 18.9, "Eu": 18.8, "Cl": 29.7}}, "structure": {"cell": {"a": 6.674, "b": 6.967, "c": 13.274, "beta": 105.75}, "sites": [["Tl", "4g", 0.2276, 0.177, 0.4843], ["Eu", "2e", 0, 0.6937, 0.25], ["Cl", "4g", 0.1452, 0.0332, 0.136], ["Cl", "4g", 0.2064, 0.4518, 0.607], ["Cl", "4g", 0.2754, 0.6302, 0.8348], ["Cl", "4g", 0.348, 0.1506, 0.9097]], "relaxed_in": "r²SCAN+rVV10", "starting_structure": "a guess, made by putting other elements into another crystal's structure, and relaxing or resizing it with learned potentials"}, "ground_state": {"method": "r²SCAN+rVV10", "program": "our DFT code", "energy_above_hull_meV_per_atom": 68, "magnetic_order": "antiferromagnetic", "kind_of_order_is_decided_in_this_method": false}, "notes_on_the_results": {"notes": ["The remaining notes are on the crystal's structure and ground state.", "The crystal's relaxation moved far from the starting structure.", "The crystal's strongest bonds, judged by their lengths, formed layers before its relaxation, and now form a three-dimensional network.", "The magnetic order is undecided, since the lowest states are too close to rank with confidence.", "r²SCAN puts europium's filled 4f states too high, which often closes a gap. In that functional the crystal's electrons nearly fill whole bands, so the real one may well be a semiconductor.", "Spin–orbit coupling takes the ground state's density of states at the Fermi level from 0.40 to 0.68 per eV per atom. So large a change may come from a sharp peak, and is then unreliable.", "r²SCAN+rVV10 can choose the wrong magnetic order in a metal."]}, "run_times": {"this_property": ["Our DFT code, r²SCAN+rVV10 single point with Bader charges (22 atoms, 150 k-points, spin-polarised): 2.5 min on 16 vCPUs (AMD EPYC)."]}}